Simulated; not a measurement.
{"compound": "Zr(C6H8B)(C7H7)", "formula": "C13H15BZr", "g_per_mol": 273.3, "ligands_with_charges_guessed_from_their_bond_lengths": {"C6H8B": "CB1C=C[CH-]C=C1, bound by 1 B and 5 C", "C7H7": "C1=CC=C[CH-]C=C1, bound by 7 C"}, "crystal": "The start is a measured structure (at 100 K, Glöckner et al., 2012, doi:10.1039/c2nj40059f; COD 7052894). As it's used here, it's in Pbca and is made of molecules, with 8 C13H15BZr in a primitive cell.", "method": "Plane-wave PAW DFT in VASP 6.6.1, at 520 eV, without spin–orbit coupling. rev-vdW-DF2 relaxed the crystal, with its cell and in its starting symmetry unless a mode at Γ proved clearly unstable, and the free molecule. r²SCAN-D4, r²SCAN+rVV10 and, in all but the dearest crystals, PBE0-D4 are single points on those structures. The compound is taken to stay this crystal and to evaporate whole: melting, other crystal forms, the loss of a ligand and decomposition weren't calculated, so a value doesn't show that it can be sublimed. Each molecule is in a cube that keeps it over 9 Å from its images, with a dipole correction. The crystal's k-mesh is 2×2×1 for its energies, in a primitive cell of 8.1×12.3×21.9 Å, and repeats over at least 10.5 Å for its relaxation. PBE0's exact exchange is cut off at 7 Å in both phases. No larger or smaller molecule was tried in the vapour. Its vibrations weren't calculated, so it has no vapour pressure, and the crystal's stability is untested.", "known_errors": ["In a check against measurements, rev-vdW-DF2 met our marks for enthalpies and temperatures, but missed our mark for changes between like compounds. They're mostly halides, carbonyls, cyclopentadienyls and β-diketonates, with no amide or alkoxide. Some vibrations, single points and gases' shapes were redone after its first scores.", "On 69 measured crystals the enthalpy's mean error was 13% in rev-vdW-DF2, 13% in r²SCAN-D4, 19% in r²SCAN+rVV10 and 11% in PBE0-D4, with biases of +8%, +3%, +17% and +3%. Part of that is the measurements', as two of one compound differ by 13% on average, in the 39 that have several. In rev-vdW-DF2 the change between 92 like pairs was off by 14 kJ/mol (81% of its mean size), with the right sign in 40 of the 53 changes of 10 kJ/mol or more.", "On 29, the kelvins at which a measured pressure is reached were off by 8%, 12%, 8% and 12%, in that order of methods, and the pressures by a mean 1.0, 1.6, 1.0 and 1.7 powers of ten. For the 16 metal-organics, hypothetical packings included, log10 of the calculated pressure over the measured one averaged +1.2, +1.9, +0.1 and +2.4, and 9 M(acac)3's entropies of sublimation were 12 to 20% too high, which r²SCAN+rVV10's high enthalpies offset.", "Hypothetical packings were off by 24% in 25 enthalpies and 15% in 6 temperatures, in rev-vdW-DF2. The worst temperature, ZrBr4's, was off by -44%.", "A second DFT program, our DFT code, repeated 44 early crystals' static energies on the same structures. It differed by a mean 1.5% in r²SCAN+rVV10, but was always lower in rev-vdW-DF2: by 4 to 7% for compounds with carbon, and by up to 18% for halides.", "In small crystals, 680 eV (six tested) or finer grids (five) moved the static energies by 0.6% at most. Another 3 Å on the least vacuum and the mesh's least repeat (eleven) moved them by up to 0.3%, or 2% in SbI3. A larger cell for the vibrations moved six crystals' entropies by up to 1.6%, and their lowest optical modes by up to 7%, but in 39 whose first cell had forces of over 0.04 eV/Å it moved the entropy by up to 6%, and in 17 of those a low mode by 10 to 58%. ", "For a random 30 early molecules of over 35 atoms, a longer search of the gas's shapes, from another seed, gained at most 0.6 kJ/mol (0.3% of the static energy). "], "spin": {"net_unpaired_electrons": "0", "about": "The lowest that was found in r²SCAN, for the molecule in its starting shape. It's held in both phases, with the crystal's molecules parallel.", "others_in_kJ_per_mol_above_it": {"2": 188}}, "sublimation": [{"change": "Zr(C6H8B)(C7H7), crystal → Zr(C6H8B)(C7H7), gas", "static_energy_kJ_per_mol": {"rev-vdW-DF2": 115.2, "r²SCAN-D4": 102.0, "r²SCAN+rVV10": 121.2, "PBE0-D4": 97.1, "range": "24.1 kJ/mol, 22% of their mean size"}, "enthalpy_at_298_K_kJ_per_mol_guessed_as_2RT_less": {"rev-vdW-DF2": 110.2, "r²SCAN-D4": 97.0, "r²SCAN+rVV10": 116.2, "PBE0-D4": 92.1, "range": "24.1 kJ/mol, 23% of their mean size"}}], "parts_of_the_first_static_energy_kJ_per_mol": {"parting_the_rigid_molecules_in_rev-vdW-DF2": 117.7, "their_relaxing_in_the_gas_in_rev-vdW-DF2": -2.5, "the_D4_term_of_r²SCAN-D4": 59.7, "the_D4_term_of_PBE0-D4": 100.8}, "in_rev-vdW-DF2": {"mean_bonds_Å": {"measured": {"Zr–B": 2.682, "Zr–C": 2.42}, "relaxed_crystal": {"Zr–B": 2.664, "Zr–C": 2.427}, "gas": {"Zr–B": 2.653, "Zr–C": 2.425}}, "crystal": {"density_g_per_cm3": 1.656, "short_contacts_between_molecules_Å": {"B···H": 2.68, "C···H": 2.67, "H···H": 2.2, "Zr···C": 4.27}, "space_group": "Pbca", "hall_symbol": "-P 2ac 2ab", "cell_Å_and_degrees": [8.116, 12.345, 21.888, 90.0, 90.0, 90.0], "fractional_sites": "Zr 0.5603 0.6866 0.3968; C 0.4736 0.4565 0.2802; C 0.6160 0.6580 0.2836; C 0.7138 0.5178 0.3620; C 0.7376 0.7293 0.3060; C 0.8331 0.5937 0.3813; C 0.8441 0.6982 0.3545; C 0.3924 0.8428 0.3979; C 0.4757 0.8378 0.4556; C 0.3054 0.7584 0.3670; C 0.4894 0.7480 0.4964; C 0.2799 0.6481 0.3854; C 0.4265 0.6405 0.4897; C 0.3333 0.5955 0.4402; B 0.5994 0.5417 0.3078; H 0.5292 0.4130 0.2410; H 0.3610 0.4952 0.2623; H 0.4369 0.3941 0.3137; H 0.5346 0.6899 0.2479; H 0.7113 0.4408 0.3871; H 0.7481 0.8122 0.2884; H 0.9155 0.5761 0.4197; H 0.9347 0.7559 0.3719; H 0.4093 0.9176 0.3719; H 0.5487 0.9090 0.4680; H 0.2664 0.7771 0.3205; H 0.5733 0.7601 0.5349; H 0.2222 0.5961 0.3510; H 0.4635 0.5831 0.5251; H 0.3075 0.5087 0.4430"}, "gas": {"Zr(C6H8B)(C7H7)": {"search": "The learned potential OrbMol-v2 relaxed 16 shaken starts, with any groups turned, and no other isomer tried. DFT relaxed the shape that it has in the crystal's start, and the potential's lowest. They ended within 0.3 kJ/mol. One ring was then turned halfway to its next atom and it was relaxed again, which gained under 0.3 kJ/mol, if anything.", "ligand_atoms_at_bonding_distance": "Zr has 1 B and 12 C", "dipole_D": 2.31, "structure_Å": "Zr 0.264 -0.158 0.180; C -2.248 2.038 -1.780; C -0.640 2.196 0.441; C 0.442 1.466 -1.761; C 0.642 2.178 1.027; C 1.688 1.471 -1.100; C 1.791 1.799 0.279; C -1.059 -1.234 1.810; C 0.258 -1.774 1.924; C -1.852 -1.060 0.631; C 1.116 -2.256 0.889; C -1.518 -1.371 -0.722; C 0.859 -2.347 -0.516; C -0.309 -1.949 -1.231; B -0.846 1.910 -1.054; H -2.410 3.080 -2.110; H -3.098 1.792 -1.120; H -2.327 1.411 -2.684; H -1.474 2.451 1.106; H 0.451 1.150 -2.811; H 0.777 2.405 2.089; H 2.602 1.172 -1.623; H 2.765 1.763 0.770; H -1.483 -0.823 2.728; H 0.702 -1.725 2.920; H -2.796 -0.530 0.772; H 2.126 -2.526 1.201; H -2.240 -1.049 -1.473; H 1.700 -2.676 -1.129; H -0.240 -2.006 -2.319"}}}, "run_times": ["r²SCAN single point on a molecule, to choose its spin, in VASP, 2 runs (30 atoms): 77 to 211 s each on 16 vCPUs (Intel Xeon).", "rev-vdW-DF2 relaxation of a crystal and its cell in VASP (240 atoms): 2,721 s on 32 vCPUs (AMD EPYC).", "single points on a crystal, up to r²SCAN+rVV10, in VASP (240 atoms): 786 s on 32 vCPUs (AMD EPYC).", "single points on a crystal, up to PBE0, in VASP (240 atoms): 5,352 s on 32 vCPUs (AMD EPYC).", "rev-vdW-DF2 single point on a molecule in its crystal's shape, in VASP (30 atoms): 87 s on 16 vCPUs (AMD EPYC).", "a search of a molecule's shapes, with the learned potential OrbMol-v2 (30 atoms): 80 s on 8 vCPUs (AMD EPYC).", "rev-vdW-DF2 relaxation of a molecule in VASP, 3 runs (30 atoms): 927 to 1,130 s each on 16 vCPUs (AMD EPYC, Intel Xeon).", "single points on a molecule, up to r²SCAN+rVV10, in VASP (30 atoms): 296 s on 16 vCPUs (AMD EPYC).", "single points on a molecule, up to PBE0, in VASP (30 atoms): 134 s on 16 vCPUs (AMD EPYC)."]}